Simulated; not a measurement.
{"formula": "Ag2GaSbSe4", "space_group": "I-4", "property": "piezoelectric response", "method": {"name": "r²SCAN+rVV10, from the Berry phases and stresses of strained cells, the Born charges and the vibrations at Γ, at 0 K, with the response to a field in r²SCAN", "program": "dft", "known_error": "In our tests of r²SCAN on three crystals like wurtzite, d₃₃ was 2 to 20% from the measured one, and a soft crystal's coefficients, or those whose electrons' and atoms' parts largely cancel, can be much further off."}, "notes": ["The values leave out spin–orbit coupling.", "The remaining notes are on the crystal's structure and ground state.", "r²SCAN+rVV10 puts Cu's and Ag's filled d levels too high, so such a compound's gap is typically 0.6 to 1.1 eV too narrow, and can close."], "caution": "Some of these results are doubtful; see the notes after them.", "values": {"largest_longitudinal_e_C_per_m2": null, "largest_longitudinal_d_pC_per_N": null, "largest_shear_d_pC_per_N": null, "size_of_hydrostatic_d_pC_per_N": null, "largest_longitudinal_g_mV_m_per_N": null, "largest_thickness_coupling_k2_percent": null, "largest_shear_thickness_coupling_k2_percent": null, "largest_clamped_film_e31f_C_per_m2": null, "largest_harvesting_figure_GPa": null, "e_C_per_m2": null, "d_pC_per_N": null}, "structure": {"cell": {"a": 6.054, "c": 11.974}, "sites": [["Ag", "2a", 0, 0, 0], ["Ag", "2c", 0, 0.5, 0.25], ["Ga", "2b", 0, 0, 0.5], ["Sb", "2d", 0, 0.5, 0.75], ["Se", "8g", 0.2224, 0.2441, 0.3869]], "relaxed_in": "r²SCAN+rVV10", "starting_structure": "a calculated one from the Alexandria database"}, "ground_state": {"method": "r²SCAN+rVV10", "program": "dft", "energy_above_hull_meV_per_atom": 125, "magnetic_order": "none"}, "notes_on_the_results": {"notes": ["No reliable coefficients were found. The lowest vibration at Γ has a frequency of 19i cm⁻¹, which is within its error of zero, so the calculation can't tell whether the crystal would distort. That vibration's kinetic energy is 52% Ag and 39% Se."]}, "run_times": {"this_property": ["r²SCAN+rVV10 finite-difference Γ-point phonons with their ground state, 2 runs (8 atoms): 1.8 min (5×5×5 k-mesh) and 6.6 min (432 k-points) on 16 vCPUs (Intel Xeon).", "r²SCAN DFPT permittivity and Born charges with their ground state (8 atoms, 5×5×5 k-mesh, further k-points of its own for the field's response): 52 s on 16 vCPUs (Intel Xeon).", "Together these used 2.5 vCPU-hours."]}}